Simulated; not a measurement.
{"formula": "Rb2MgU2Se6", "space_group": "C2/m", "property": "plasma frequency and Fermi velocity", "method": {"name": "r²SCAN+rVV10", "program": "The DFT code and BoltzTraP2 26.3.1", "known_error": "In our tests on 28 metals, its plasma frequencies missed the measured ones by 13% in the median and were mostly too high, most of all in the magnets Fe and FeSn, at 1.7 and 2.6 times the measured."}, "notes": ["BoltzTraP2 interpolated the bands from 10814 irreducible k-points. The sums over the Fermi surface are at 300 K, without spin–orbit coupling. The plasma frequency is Drude's, unscreened. All electrons are taken to have one mean free path λ, which isn't calculated. Correlations that make electrons heavier are left out.", "In reality an actinide's 5f bands are much changed by spin–orbit coupling and by correlation, which are left out, so these figures are only a rough guide wherever those bands reach the Fermi level.", "These are the figures of the magnetic order that is given, and can change much with that order.", "The remaining notes are on the crystal's structure and ground state.", "A partly filled 5f shell has several states in r²SCAN, and a calculation can end in one that is up to 0.1 eV per atom above the lowest, with another gap and another ranking of the magnetic orders.", "The ground state's moments on uranium are the spins alone, without the orbital moments that spin–orbit coupling brings. The real moments on uranium, and their order, may be quite different, or they may vanish.", "r²SCAN puts the filled 5f levels of uranium too high and the empty ones too low, which can close a gap, and then makes its magnetic order unreliable.", "The ground state's two gaps alone don't show whether spin–orbit coupling has inverted the bands.", "r²SCAN+rVV10 can give a metal moments that are too large, or that the real one lacks, and can choose the wrong order."], "caution": "Some of these results are doubtful; see the notes after them.", "structure": {"cell": {"a": 7.113, "b": 12.3, "c": 8.396, "beta": 106.25}, "sites": [["Rb", "4g", 0, 0.165, 0], ["Mg", "2c", 0, 0, 0.5], ["U", "4h", 0, 0.3336, 0.5], ["Se", "4i", 0.267, 0, 0.3101], ["Se", "8j", 0.2299, 0.1663, 0.6926]], "relaxed_in": "r²SCAN+rVV10", "starting_structure": "a calculated one from the Alexandria database"}, "values": {"plasma_frequency_eV": 0.49, "rms_fermi_velocity_1e5_m_per_s": 1.17, "resistivity_times_mean_free_path_1e-16_ohm_m2": 258, "lowest_plasma_frequency_eV": 0.03, "highest_plasma_frequency_eV": 0.82, "resistivity_times_mean_free_path_along_best_axis_1e-16_ohm_m2": 94.3, "resistivity_times_mean_free_path_along_worst_axis_1e-16_ohm_m2": null, "spin_polarisation_of_current_percent": 100}, "ground_state": {"method": "r²SCAN+rVV10", "program": "dft", "energy_above_hull_meV_per_atom": 18, "magnetic_order": "ferromagnetic", "kind_of_order_is_decided_in_this_method": false}, "notes_on_the_results": {"notes": ["The plasma frequency is 0.82 eV along a, 0.22 along b and 0.03 normal to the ab plane, with a root mean square of 0.49.", "The resistivity times λ is 94.3 × 10⁻¹⁶ Ω m² along a, 998 along b and 45000 normal to the ab plane, with a harmonic mean of 258. A product of over 999 isn't given as a value, since it is only rough, and the k-mesh's noise can make it far too low.", "The mean plasma frequency is 0.49 eV for the majority spin and 0.00 eV for the minority spin, which add in squares. In these sums the two spins have 0.22 and 0.00 states per eV and atom. With one relaxation time, the current's spin polarisation is 100%, in favour of the majority spin.", "A plasma frequency under 0.2 eV may be mostly the k-mesh's noise.", "In this method it has few carriers, whose number rests on a slight overlap of the bands, so these figures are only rough.", "The remaining notes are on the crystal's structure and ground state.", "The magnetic order is undecided, since the lowest states are too close to rank with confidence."]}, "run_times": {"this_property": ["r²SCAN+rVV10 single point with band energies, 28 runs (11 atoms, 288 k-points, spin-polarised): from 36 s (bands at 185 k-points) to 2.6 min (bands at 832 k-points) on 16 vCPUs, summing to 38 min.", "BoltzTraP2, band interpolation and Boltzmann transport, 4 runs (11 atoms, 4 bands): from 2 s (72 irreducible k-points) to 6 s (1,207 irreducible k-points) on 4 vCPUs (AMD EPYC), summing to 13 s.", "BoltzTraP2, band interpolation and Boltzmann transport, 2 runs (11 atoms, 4 bands): 24 s (3,525 irreducible k-points) and 5.7 min (10,814 irreducible k-points) on 32 vCPUs (AMD EPYC).", "Together these used 14 vCPU-hours."]}}